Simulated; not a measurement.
{"formula": "Ca2Ir3GaGe4", "space_group": "P-4m2", "property": "relaxed structure and formation energy", "method": {"name": "r²SCAN", "program": "dft", "known_error": "On alloys and other crystals with few anions or none in our tests, it missed measured formation enthalpies by 0.05 eV per atom and volumes by 1.5% on average. Its competing phases and elements may have used any of our builds. Put on one zero, their energies agreed within 0.13 meV per atom in nine of ten, but about one magnetic run in fifty ended in another state."}, "notes": ["A learned potential took the relaxation's first steps, and DFT finished it. No distortion of lower symmetry was looked for, except any that an order of spins or orbitals brings, so the crystal may be unstable against one.", "The values with spin–orbit coupling rest on a further run, with no atom moved. All the others leave it out.", "The hull is built from a list of measured and predicted phases of these elements, in the same method. Most of those were relaxed by a learned potential and then loosely by DFT, which in a few left the potential's cell as it was.", "In our tests the cohesive energies of 22 transition metals missed by 0.4 eV per atom on average, and a compound carries its elements' errors in proportion.", "The states at the Fermi level are averaged over about 0.1 eV.", "A label such as Ir1 counts that element's sites, in the structure's order.", "The formation energy is relative to fcc Ca, fcc Ir, α-Ga and diamond Ge.", "Our list of phases has no other structure of this formula, so none was compared."], "structure": {"cell": {"a": 4.168, "c": 10.54}, "sites": [["Ca", "2g", 0, 0.5, 0.2535], ["Ir", "1a", 0, 0, 0], ["Ir", "2g", 0, 0.5, 0.6256], ["Ga", "1b", 0.5, 0.5, 0], ["Ge", "1c", 0.5, 0.5, 0.5], ["Ge", "1d", 0, 0, 0.5], ["Ge", "2g", 0, 0.5, 0.8577]], "relaxed_in": "r²SCAN", "before_relaxation": {"source": "a calculated one from the Alexandria database", "space_group": "P-4m2", "cell": {"a": 4.23, "c": 10.556}, "sites": [["Ca", "2g", 0, 0.5, 0.2549], ["Ir", "1a", 0, 0, 0], ["Ir", "2g", 0, 0.5, 0.625], ["Ga", "1b", 0.5, 0.5, 0], ["Ge", "1c", 0.5, 0.5, 0.5], ["Ge", "1d", 0, 0, 0.5], ["Ge", "2g", 0, 0.5, 0.8585]]}}, "values": {"formation_energy_eV_per_atom": -0.554, "energy_above_hull_meV_per_atom": 110, "cohesive_energy_eV_per_atom": 4.94, "band_gap_eV": 0.0, "states_at_fermi_level_per_eV_per_atom": 0.52, "unenhanced_sommerfeld_coefficient_mJ_per_K2_per_mol_of_atoms": 1.22, "density_g_per_cm3": 9.22, "volume_Å3_per_atom": 18.31, "magnetic_order": "none", "formation_energy_with_spin_orbit_eV_per_atom": -0.545, "band_gap_with_spin_orbit_eV": 0.0, "states_at_fermi_level_with_spin_orbit_per_eV_per_atom": 0.49, "dimensions_of_bonding": 3, "is_polar": false, "nearest_neighbours_Å": {"Ir–Ge": 2.45, "Ga–Ge": 2.57, "Ca–Ge": 3.17}, "neighbours": {"Ca": "8 Ge (4 at 3.17 and 4 at 3.33 Å), 6 Ir (4 at 3.21 and 2 at 3.39 Å) and 2 Ga at 3.39 Å", "Ir1": "4 Ge at 2.57 Å, 4 Ga at 2.95 Å and 4 Ca at 3.39 Å", "Ir2": "5 Ge (1 at 2.45 and 4 at 2.47 Å) and 4 Ca at 3.21 Å", "Ga": "4 Ge at 2.57 Å, 4 Ir at 2.95 Å and 4 Ca at 3.39 Å", "Ge1 and Ge2": "4 Ir at 2.47 Å, 4 Ge at 2.95 Å and 4 Ca at 3.33 Å [distorted cuboctahedron]", "Ge3": "3 Ir (1 at 2.45 and 2 at 2.57 Å), 2 Ga at 2.57 Å and 4 Ca at 3.17 Å"}, "shortest_distances_of_other_pairs_Å": {"Ir–Ir": 3.96}, "lowest_mixture_of_other_formulas": [{"formula": "CaIr2Ge2", "space_group": "I4/mmm", "share_of_atoms": 0.623, "formation_energy_eV_per_atom": -0.736, "structure_is_from": "the Materials Project"}, {"formula": "CaGe2", "space_group": "R-3m", "share_of_atoms": 0.17, "formation_energy_eV_per_atom": -0.56, "structure_is_from": "the Materials Project"}, {"formula": "Ca2Ir3Ga9", "space_group": "Cmcm", "share_of_atoms": 0.132, "formation_energy_eV_per_atom": -0.627, "structure_is_by_analogy": true}, {"formula": "Ir3Ga2Ge5", "space_group": "I4/mmm", "share_of_atoms": 0.075, "formation_energy_eV_per_atom": -0.361, "structure_is_from": "our own calculations"}], "energy_above_that_mixture_meV_per_atom": 110}, "notes_on_the_results": {"notes": ["No lower state came from starting with parallel or opposed spins."]}, "run_times": {"relaxation_and_ground_state": ["The learned potential PET-MAD, first guess at the structure, which DFT may not use (10 atoms): 10 s on 4 vCPUs (AMD EPYC).", "r²SCAN single point, 8 runs (10 atoms): from 20 s (256 k-points, light settings) to 50 s (486 k-points) on 4 vCPUs (Intel Xeon), summing to 4.8 min.", "r²SCAN single point, 3 runs (20 atoms, spin-polarised, light settings): from 11 s (100 k-points) to 18 s (128 k-points) on 16 vCPUs (AMD EPYC), summing to 44 s.", "r²SCAN relaxation (10 atoms, 200 k-points, 5 steps): 46 s on 4 vCPUs (Intel Xeon).", "r²SCAN relaxation (10 atoms, 486 k-points, 4 steps): 36 s on 16 vCPUs (Intel Xeon).", "r²SCAN single point with band energies (10 atoms, 256 k-points, bands at 126 k-points): 11 s on 16 vCPUs (AMD EPYC).", "r²SCAN single point with density of states (10 atoms, 147 k-points, 1,176-point k-mesh for the density of states): 33 s on 4 vCPUs (Intel Xeon).", "r²SCAN+SOC single point with density of states (10 atoms, 147 k-points, 1,176-point k-mesh for the density of states): 57 s on 16 vCPUs (AMD EPYC).", "Together these used 64 vCPU-minutes."]}}